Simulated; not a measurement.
{"formula": "Ba2AgO2Br", "space_group": "R-3m", "property": "relaxed structure and formation energy", "method": {"name": "r²SCAN+rVV10", "program": "dft", "known_error": "On compounds with a large volume per atom in our tests, it missed measured formation enthalpies by 0.06 eV per atom and volumes by 1.7% on average. Its competing phases and elements may have used any of our builds. Put on one zero, their energies agreed within 0.13 meV per atom in nine of ten, but about one magnetic run in fifty ended in another state."}, "notes": ["A learned potential took the relaxation's first steps, and DFT finished it. No distortion of lower symmetry was looked for, except any that an order of spins or orbitals brings, so the crystal may be unstable against one.", "The hull is built from a list of measured and predicted phases of these elements, in the same method. Most of those were relaxed by a learned potential and then loosely by DFT, which in a few left the potential's cell as it was.", "In our tests the cohesive energies of 22 transition metals missed by 0.4 eV per atom on average, and a compound carries its elements' errors in proportion.", "Our list of phases has no other structure of this formula, so none was compared.", "r²SCAN+rVV10 puts Cu's and Ag's filled d levels too high, so such a compound's gap is typically 0.8 to 1.5 eV too narrow, and can close."], "values": {"formation_energy_eV_per_atom": -2.171, "energy_above_hull_meV_per_atom": 27, "cohesive_energy_eV_per_atom": 4.64, "band_gap_eV": 2.97, "gap_is_direct": false, "least_direct_gap_eV": 2.98, "density_g_per_cm3": 5.14, "volume_Å3_per_atom": 26.61, "magnetic_order": "none", "dimensions_of_bonding": 3, "is_polar": false, "nearest_neighbours_Å": {"Ag–O": 2.02, "Ba–O": 2.55, "Ba–Br": 3.42}, "neighbours": {"Ag": "2 O at 2.02 Å (180° apart)", "Ba": "3 O at 2.55 Å and 3 Br at 3.42 Å [BaO₃Br₃ octahedron, angles 77 to 113°]", "O": "1 Ag at 2.02 Å and 3 Ba at 2.55 Å", "Br": "6 Ba at 3.42 Å"}, "shortest_distances_of_other_pairs_Å": {"Ag–Ba": 3.66}, "lowest_mixture_of_other_formulas": [{"formula": "Ba2AgO3", "space_group": "Immm", "share_of_atoms": 0.5, "formation_energy_eV_per_atom": -2.106, "structure_is_by_analogy": true}, {"formula": "Ba2OBr2", "space_group": "Ibam", "share_of_atoms": 0.417, "formation_energy_eV_per_atom": -2.747, "structure_is_from": "the Materials Project"}, {"formula": "Ag", "share_of_atoms": 0.083}], "energy_above_that_mixture_meV_per_atom": 27}, "structure": {"cell": {"a": 4.253, "c": 30.577}, "sites": [["Ag", "3a", 0, 0, 0], ["Ba", "6c", 0, 0, 0.2447], ["O", "6c", 0, 0, 0.066], ["Br", "3b", 0, 0, 0.5]], "relaxed_in": "r²SCAN+rVV10", "before_relaxation": {"source": "a calculated one, made by putting other elements into a structure from the Materials Project or the Crystallography Open Database and relaxing it with the learned potential PET-OMat", "space_group": "R-3m", "cell": {"a": 4.339, "c": 31.109}, "sites": [["Ag", "3a", 0, 0, 0], ["Ba", "6c", 0, 0, 0.2451], ["O", "6c", 0, 0, 0.0656], ["Br", "3b", 0, 0, 0.5]]}}, "notes_on_the_results": {"notes": ["Through its 3 O and 3 Br, Ba shares edges with 9 Ba, and corners with 3 Ba (Ba–Br–Ba 180°). That count leaves out Ag.", "The formation energy is relative to fcc Ag, bcc Ba, O₂ molecules and solid Br₂.", "The relaxed crystal is itself among the listed phases, one from Alexandria.", "No moments survive from a start with parallel spins.", "The band gap is indirect, from a point near k = (0.29, 0.27, 1.44) to the zone-boundary point k = (0.5, 0, 0.5). The least direct gap lies at the zone-boundary point k = (0.5, 0, 0.5). Here k is in the reciprocal axes of the conventional cell."]}, "run_times": {"relaxation_and_ground_state": ["The learned potential PET-MAD, first guess at the structure, which DFT may not use (6 atoms): 12 s on 4 vCPUs (Intel Xeon).", "r²SCAN+rVV10 single point, 2 runs (6 atoms): 6 s (338 k-points) and 12 s (64 k-points, spin-polarised) on 4 vCPUs (AMD EPYC).", "r²SCAN+rVV10 relaxation (6 atoms, 64 k-points, 6 steps): 8 s on 4 vCPUs (Intel Xeon 6975P-C).", "r²SCAN+rVV10 single point with band energies (6 atoms, 64 k-points, bands at 61 k-points): 4 s on 16 vCPUs (Intel Xeon).", "r²SCAN+rVV10 single point with band energies, 2 runs (6 atoms, 64 k-points): 3 s (bands at 15 k-points) and 5 s (bands at 33 k-points) on 4 vCPUs (Intel Xeon).", "Together these used 4.1 vCPU-minutes."]}}